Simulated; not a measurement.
{"formula": "YOF", "space_group": "P2_1/c", "property": "spin–orbit splittings at the band edges", "method": {"name": "r²SCAN with spin–orbit coupling", "program": "dft", "known_error": "In our tests on 11 semiconductors with no atom heavier than tellurium, r²SCAN's split-off energies were typically 5% under the measured ones (in Carrier and Wei, arXiv:cond-mat/0403409), while its gaps are usually too narrow, and its spin splittings have had only one test against measurement (Sakano et al., arXiv:1205.3005)."}, "notes": ["The bands, and so the gap, were made self-consistent with spin–orbit coupling, with no atom moved.", "The crystal has an inversion, which with time reversal keeps every level twofold, so no band's spins are split.", "Coordinates of k are in the reciprocal axes of the conventional cell.", "The remaining notes are on the crystal's structure and ground state.", "The gap in r²SCAN is typically 20 to 30% too narrow, by our tests."], "structure": {"cell": {"a": 5.607, "b": 5.502, "c": 5.596, "beta": 99.7}, "sites": [["Y", "4e", 0.1953, 0.0245, 0.2863], ["O", "4e", 0.036, 0.7478, 0.51], ["F", "4e", 0.4468, 0.1868, 0.6422]], "relaxed_in": "r²SCAN", "starting_structure": "a calculated one from the Alexandria database"}, "values": {"r²SCAN_gap_without_the_coupling_eV": 5.61, "r²SCAN_gap_with_the_coupling_eV": 5.61, "valence_top_at": "near k = (0.04, 0, −0.5)", "conduction_bottom_at": "Γ", "valence_spin_splitting_meV": 0, "valence_spin_splitting_coefficient_α_eV_Å": 0, "conduction_spin_splitting_meV": 0, "conduction_spin_splitting_coefficient_α_eV_Å": 0}, "measured": ["Measured on YOF (R-3m): band gap 7.2 eV (powder)."], "ground_state": {"method": "r²SCAN", "program": "dft", "energy_above_hull_meV_per_atom": 6, "magnetic_order": "none"}, "notes_on_the_results": {"notes": ["Without the coupling, neither edge is a threefold level that lies clear of the other bands, so no split-off energy is given.", "The remaining notes are on the crystal's structure and ground state.", "The crystal lies 6 meV per atom above another structure of this formula, a measured one (COD 2106385) in space group R-3m."]}, "run_times": {"this_property": ["r²SCAN+SOC single point with band energies (12 atoms, 60 k-points, with a search for the band edges over many further k-points): 9 s on 16 vCPUs (AMD EPYC)."]}}